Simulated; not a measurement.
{"formula": "WCl6", "space_group": "R-3", "property": "electric field gradients and quadrupole couplings", "method": {"name": "r²SCAN+rVV10", "program": "dft", "known_error": "In our tests on 74 crystals, 83 quadrupole couplings of various elements lay typically 10% from the measured ones, and within 25% four times in five, though small ones can be far off."}, "notes": ["The gradients are for atoms at rest. Vzz is the tensor's principal value of largest size. A coupling is the size of eQVzz/h, for the isotope's tabulated quadrupole moment Q (Stone, IAEA, INDC(NDS)-0833, 2021).", "Spin–orbit coupling is left out, which can move the gradients at and beside W. In our tests it moved some heavy elements' by next to nothing, and Bi's in Bi₂Se₃ by over half.", "We haven't compared a gradient at W with measurement, so the known error doesn't cover it."], "caution": "The crystal's structure or ground state is in some doubt; see the notes after the results.", "values": {"sites": {"W": {"Vzz_1e21_V_per_m2": -0.053, "asymmetry": 0.0}, "Cl": {"Vzz_1e21_V_per_m2": 9.82, "asymmetry": 0.04, "Vzz_axis": "towards a neighbouring W", "isotope": "35Cl", "quadrupole_coupling_size_MHz": 19.4, "highest_NQR_line_MHz": 9.7}}}, "structure": {"cell": {"a": 6.054, "c": 16.627}, "sites": [["W", "3a", 0, 0, 0], ["Cl", "18f", 0.0042, 0.3112, 0.0796]], "relaxed_in": "r²SCAN+rVV10", "starting_structure": "a measured one from the Crystallography Open Database"}, "ground_state": {"method": "r²SCAN+rVV10", "program": "dft", "energy_above_hull_meV_per_atom": 0, "magnetic_order": "none"}, "notes_on_the_results": {"notes": ["Among the atoms of Cl, Vzz lies along 3 different directions.", "By Löwdin's projections, Cl's p orbital along the axis of Vzz holds 1.65 electrons, and the two across it 1.80 each on average. These counts move charge from anions to cations, so they compare only between sites with like neighbours, and to about 0.03 electron. In our tests an imbalance of under 0.2 electron followed the gradient poorly.", "The remaining notes are on the crystal's structure and ground state.", "In our tests on crystals of molecules, so narrow a gap in r²SCAN+rVV10 was typically 25 to 40% narrower than HSE06's."]}, "run_times": {"this_property": ["r²SCAN+rVV10 single point with electric field gradients (7 atoms, 6×6×6 k-mesh): 8 s on 4 vCPUs (AMD EPYC).", "r²SCAN+rVV10 single point (7 atoms, 6×6×6 k-mesh): 10 s on 4 vCPUs (AMD EPYC).", "Together these used 72 vCPU-seconds."]}}